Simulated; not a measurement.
{"formula": "Na2Ba2UO2S4", "space_group": "P-1", "property": "vacancy", "of": {"defect": "U vacancy", "charge": 0}, "method": {"name": "r²SCAN supercell, relaxed in a fixed cell", "program": "dft", "known_error": "In 25 pure metals the vacancy's energy was 0.3 eV from the measured one on average and up to 1.1 eV off, and five vacancies other than O's in compounds with a gap were 0.2 to 1.1 eV too low; no alloy or metallic compound was checked, and of magnetic compounds only two oxides, whose O vacancies were 0.3 and 0.9 eV too high."}, "notes": ["Only the neutral defect was calculated, though in a crystal with a gap a charged one may cost less.", "The values leave out spin–orbit coupling.", "The remaining notes are on the crystal's structure and ground state.", "The gap in r²SCAN is typically 20 to 30% too narrow, by our tests."], "caution": "Some of these results are doubtful; see the notes after them.", "values": {"formation_energy_with_its_atom_put_in_its_element_eV": null, "element_as": null, "change_of_net_moment_muB": null}, "structure": {"cell": {"a": 6.394, "b": 6.744, "c": 6.793, "alpha": 81.21, "beta": 67.13, "gamma": 72.77}, "sites": [["Na", "2i", 0.1291, 0.4063, 0.2104], ["Ba", "2i", 0.4187, 0.8095, 0.3247], ["U", "1a", 0, 0, 0], ["O", "2i", 0.2353, 0.0845, 0.0445], ["S", "2i", 0.1016, 0.1988, 0.6177], ["S", "2i", 0.319, 0.6576, 0.8196]], "relaxed_in": "r²SCAN", "starting_structure": "a measured one from the Crystallography Open Database"}, "ground_state": {"method": "r²SCAN", "program": "dft", "energy_above_hull_meV_per_atom": 0, "magnetic_order": "none"}, "notes_on_the_results": {"notes": ["Those differ slightly, which adds to the error of any difference between the runs, and can by itself fail a check.", "Its energy isn't settled. Of the 45 atoms over 5.2 Å away, it moves 1 by more than the 0.5 Å that is allowed. The largest such move is S's 0.61 Å, so the supercell may be too small for it, or the crystal unstable. In a supercell of 66 atoms that repeats every 11.3 Å, the calculation gave 10.16 eV for the vacancy, against α-U (space group Cmcm). A lone vacancy's energy in this crystal may be very different, so nothing here counts as a value. A learned potential (PET-OMat) gave DFT its first guess. A further starting structure for DFT had a new bond between two of the vacancy's anions. That gave no clearly lower form."]}, "run_times": {"this_property": ["The learned potential PET-OMat, relaxations of a supercell with a vacancy (65 atoms, 1 defect position): 1.8 min on 16 vCPUs (AMD EPYC).", "r²SCAN relaxation in a fixed cell, 6 runs (4 k-points): from 35 s (66 atoms, 8 steps) to 79 s (65 atoms, spin-polarised, 10 steps) on 16 vCPUs (AMD EPYC), summing to 5.3 min.", "r²SCAN single point, 9 runs (65 atoms): from 15 s (4 k-points) to 38 s (12 k-points) on 16 vCPUs (AMD EPYC), summing to 4.3 min.", "r²SCAN single point, 2 runs (11 atoms): 11 s (24 k-points) and 17 s (72 k-points) on 4 vCPUs (AMD EPYC).", "r²SCAN single point, 3 runs (65 atoms, 4 k-points, spin-polarised): 81 s to 2.2 min each on 16 vCPUs (AMD EPYC), summing to 5.6 min.", "Together these used 4.6 vCPU-hours.", "Its runs, timed or not, include those on the perfect crystal, but not any shared ones behind its element's energy."]}}